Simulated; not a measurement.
{"formula": "Ca4YS5", "space_group": "I4/mmm", "property": "orbital make-up of the electronic states", "method": {"name": "r²SCAN, with Löwdin's projections of the states", "program": "our DFT code", "known_error": "In our tests on 61 crystals, our DFT code and VASP agreed within 0.05 eV on a centre and 1 point on a share nine times in ten, but another choice of orbitals often changes a share by 10 to 60% of itself, and typically moves a centre by 0.1 eV, or by 0.3 for an early metal's d and 0.7 for a metal's p."}, "notes": ["Our DFT code projects the states on free atoms' orbitals, made orthogonal by Löwdin's method, and our own script averages over energy, so counts and shares are approximate.", "A shell's centre is the mean energy of the middle 80% of its filled states, over all its element's atoms, and its marks are the means around their 10% and 90% points. Its count includes its share of the bonds, so a formally empty shell has one too.", "Energies are from the Fermi level, and states are counted down to −17 eV. A shell may have gaps between its marks, so its centre is a mean and needn't be a level. Weight in a distant band can pull a mark far out, and the centre too.", "Densities of states are of both spins, and are converged to about 5%, except beside narrow peaks and in dips. Those at the Fermi level are averaged over about 0.1 eV, so beside a steep edge they take in its tail.", "The rest of the states lies in shells that aren't named, such as most elements' outer s, or in no orbital, as between the atoms. Most metals' empty p shells aren't projected on, so their neighbours' counts and shares take in part of that weight.", "The empty d shell of Ca is projected on for the shares, and not for the counts.", "The d shells of Ca and Y are wide enough to take in part of the neighbours' states, so their weight in the filled states and at the Fermi level can be too high."], "structure": {"cell": {"a": 3.989, "c": 28.32}, "sites": [["Ca", "4e", 0, 0, 0.1997], ["Ca", "4e", 0, 0, 0.4003], ["Y", "2a", 0, 0, 0], ["S", "2b", 0, 0, 0.5], ["S", "4e", 0, 0, 0.0981], ["S", "4e", 0, 0, 0.3004]], "relaxed_in": "r²SCAN", "starting_structure": "a calculated one from the Alexandria database"}, "values": {"filled_shells": {"Y 4d": {"electrons_per_atom": 2.1, "centre_eV": null, "lower_mark_eV": null, "upper_mark_eV": -0.3}, "S 3p": {"electrons_per_atom": 5.3, "centre_eV": -4.6, "lower_mark_eV": -5.8, "upper_mark_eV": -3.8}}, "states_at_the_fermi_level_per_eV_per_atom": 0.15, "mean_states_per_eV_per_atom_in_ranges_from_the_fermi_level": {"−1.5 to 0 eV": 0.067, "−0.3 to 0 eV": 0.14, "0 to 0.3 eV": 0.18, "0 to 1.5 eV": 0.33}, "shares_at_the_fermi_level_percent": {"Y 4d": 52, "Ca 3d": 33, "S 3p": 8, "the rest": 7}, "states_at_the_fermi_level_per_eV_per_atom_of_its_element": {"Ca 3d": 0.13, "Y 4d": 0.81, "S 3p": 0.024}}, "ground_state": {"method": "r²SCAN", "program": "our DFT code", "energy_above_hull_meV_per_atom": 10, "magnetic_order": "none"}, "notes_on_the_results": {"notes": ["Part of Y 4d lies far down, among the s bands, which pull its lower mark down to −11.9 eV, and can pull its centre too, which comes out at −4.34 eV, so neither is given as a value.", "Within 1.5 eV of the Fermi level the density of states, per eV and atom and averaged over about 0.1 eV, is highest (0.54) at the upper end of that range. Unaveraged, it is under 0.002, as in a gap or a very light band, from about −2.99 to −1.49 eV."]}, "run_times": {"this_property": ["Our DFT code, r²SCAN single point with density of states, 2 runs (10 atoms, 9×9×9 k-mesh, 17×17×17 k-mesh for the density of states): 28 to 32 s each on 16 vCPUs (AMD EPYC).", "Of these, the runs added for the analysis of the shells (methods run: r²SCAN) used 8.5 vCPU-minutes.", "Of these, the runs added for the analysis of the Fermi level (methods run: r²SCAN) used 7.5 vCPU-minutes.", "A calculation may also rest on runs that weren't added for it."]}}